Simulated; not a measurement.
{"formula": "C10H12O2S4W", "space_group": "P-1", "property": "relaxed structure and formation energy", "method": {"name": "r²SCAN+rVV10", "program": "dft", "known_error": "On molecular and organic crystals with hydrogen in our tests, none with a Hubbard U, it put 14 formation energies 0.1 eV per atom below their measured enthalpies, and made volumes 5% too small, on average. Its competing phases and elements may have used any of our builds. Put on one zero, their energies agreed within 0.13 meV per atom in nine of ten, but about one magnetic run in fifty ended in another state."}, "notes": ["DFT took every step of the relaxation. No distortion of lower symmetry was looked for, except any that an order of spins or orbitals brings, so the crystal may be unstable against one.", "The values with spin–orbit coupling rest on a further run, with no atom moved. All the others leave it out.", "The hull is built from a list of measured and predicted phases of these elements, in the same method. Most of those were relaxed by a learned potential and then loosely by DFT, which in a few left the potential's cell as it was.", "In our tests the cohesive energies of 22 transition metals missed by 0.4 eV per atom on average, and a compound carries its elements' errors in proportion.", "The formation energy leaves out zero-point energy, which matters with so much hydrogen.", "The cohesive energy is relative to free atoms, and not to free molecules.", "An organic compound can lie far above the hull and still keep, since its bonds change only over high barriers.", "The groups are judged by their atoms' distances, and leave out bonds to metals.", "A label such as H1 counts that element's sites, in the structure's order.", "The formation energy is relative to bcc W, H₂ molecules, graphite, O₂ molecules and orthorhombic S₈.", "Our list of phases has no other structure of this formula, so none was compared."], "caution": "Some of these results are doubtful; see the notes after them.", "structure": {"cell": {"a": 7.021, "b": 7.407, "c": 13.534, "alpha": 93.62, "beta": 92.47, "gamma": 95.35}, "sites": [["W", "2i", 0.2252, 0.2753, 0.2361], ["H", "2i", 0.0742, 0.7791, 0.4827], ["H", "2i", 0.1509, 0.6256, 0.109], ["H", "2i", 0.1685, 0.358, 0.8396], ["H", "2i", 0.1476, 0.8637, 0.121], ["H", "2i", 0.222, 0.1307, 0.8459], ["H", "2i", 0.234, 0.3193, 0.5848], ["H", "2i", 0.2988, 0.7649, 0.0356], ["H", "2i", 0.2844, 0.9114, 0.4528], ["H", "2i", 0.2922, 0.7666, 0.5511], ["H", "2i", 0.3763, 0.2735, 0.4827], ["H", "2i", 0.3745, 0.1339, 0.584], ["H", "2i", 0.4008, 0.3105, 0.8789], ["C", "2i", 0.0002, 0.7386, 0.9897], ["C", "2i", 0.0422, 0.1029, 0.3004], ["C", "2i", 0.1593, 0.7484, 0.0677], ["C", "2i", 0.1883, 0.2671, 0.987], ["C", "2i", 0.2283, 0.7794, 0.477], ["C", "2i", 0.2487, 0.2674, 0.8823], ["C", "2i", 0.2788, 0.6293, 0.4065], ["C", "2i", 0.3702, 0.2736, 0.5634], ["C", "2i", 0.3981, 0.0799, 0.2514], ["C", "2i", 0.4653, 0.6069, 0.387], ["O", "2i", 0.0595, 1.0012, 0.6631], ["O", "2i", 0.4938, 0.9636, 0.2608], ["S", "2i", 0.0594, 0.7373, 0.868], ["S", "2i", 0.0961, 0.4824, 0.3511], ["S", "2i", 0.3639, 0.2652, 0.0787], ["S", "2i", 0.484, 0.5615, 0.6977]], "relaxed_in": "r²SCAN+rVV10", "before_relaxation": {"source": "a measured one from the Crystallography Open Database", "space_group": "P-1", "cell": {"a": 7.036, "b": 7.637, "c": 13.561, "alpha": 93.51, "beta": 93.89, "gamma": 95.52}, "sites": [["W", "2i", 0.224, 0.2777, 0.2333], ["H", "2i", 0.0961, 0.7659, 0.473], ["H", "2i", 0.1391, 0.6612, 0.1214], ["H", "2i", 0.1615, 0.3345, 0.8408], ["H", "2i", 0.2113, 0.8576, 0.0965], ["H", "2i", 0.2189, 0.1381, 0.8501], ["H", "2i", 0.2419, 0.3196, 0.5952], ["H", "2i", 0.2841, 0.6926, 0.0367], ["H", "2i", 0.2877, 0.8846, 0.4526], ["H", "2i", 0.2904, 0.7514, 0.5392], ["H", "2i", 0.3541, 0.2959, 0.4972], ["H", "2i", 0.3712, 0.1596, 0.5817], ["H", "2i", 0.3738, 0.303, 0.881], ["C", "2i", 0.0088, 0.7347, 0.9928], ["C", "2i", 0.0369, 0.117, 0.3013], ["C", "2i", 0.1753, 0.7367, 0.0684], ["C", "2i", 0.1764, 0.2623, 0.9846], ["C", "2i", 0.2357, 0.7695, 0.4727], ["C", "2i", 0.2381, 0.2592, 0.8799], ["C", "2i", 0.2864, 0.6258, 0.4004], ["C", "2i", 0.3594, 0.2831, 0.5688], ["C", "2i", 0.3996, 0.0866, 0.2525], ["C", "2i", 0.471, 0.6032, 0.3818], ["O", "2i", 0.0658, 0.9761, 0.6599], ["O", "2i", 0.4961, 0.9765, 0.2641], ["S", "2i", 0.062, 0.7286, 0.8704], ["S", "2i", 0.1006, 0.4831, 0.3442], ["S", "2i", 0.3547, 0.2558, 0.0774], ["S", "2i", 0.4836, 0.5635, 0.7019]]}}, "values": {"formation_energy_eV_per_atom": -0.211, "energy_above_hull_meV_per_atom": 193, "cohesive_energy_eV_per_atom": 4.75, "band_gap_eV": 1.41, "gap_is_direct": true, "least_direct_gap_eV": 1.41, "density_g_per_cm3": 2.26, "volume_Å3_per_atom": 12.04, "magnetic_order": "none", "formation_energy_with_spin_orbit_eV_per_atom": -0.209, "band_gap_with_spin_orbit_eV": 1.4, "least_direct_gap_with_spin_orbit_eV": 1.4, "covalent_groups_of_non_metals_per_formula_unit": {"C4H6S2": 2, "CO": 2}, "dimensions_of_bonding": 0, "is_polar": false, "nearest_neighbours_Å": {"H–C": 1.09, "C–O": 1.15, "C–C": 1.37, "C–S": 1.71, "W–C": 1.99}, "neighbours": {"W": "2 C at 1.99 Å (83° apart) and 4 S (3 at 2.38 and 1 at 2.39 Å) [WC₂S₄ trigonal prism]", "H1, H2, H3, H4, H5, H6, H7, H8, H9, H10, H11 and H12": "1 C at 1.09 to 1.10 Å", "C1, C4, C7 and C10": "2 C at 1.37 to 1.50 Å (121 to 122° apart) and 1 S at 1.71 to 1.72 Å", "C2 and C9": "1 O at 1.15 Å and 1 W at 1.99 Å (O–C–W 178°)", "C3, C5, C6 and C8": "3 H at 1.09 to 1.10 Å and 1 C at 1.50 Å", "O1 and O2": "1 C at 1.15 Å", "S1, S2, S3 and S4": "1 C at 1.71 to 1.72 Å and 1 W at 2.38 to 2.39 Å (C–S–W 109 to 110°)"}, "lowest_mixture_of_other_formulas": [{"formula": "CH4", "space_group": "I-43m", "share_of_atoms": 0.345, "formation_energy_eV_per_atom": -0.258, "structure_is_from": "the Materials Project"}, {"formula": "C", "share_of_atoms": 0.276}, {"formula": "H2O", "space_group": "R-3", "share_of_atoms": 0.207, "formation_energy_eV_per_atom": -1.067, "structure_is_from": "the Materials Project"}, {"formula": "WS2", "space_group": "P6_3/mmc", "share_of_atoms": 0.103, "formation_energy_eV_per_atom": -0.916, "structure_is_from": "the Materials Project"}, {"formula": "S", "share_of_atoms": 0.069}], "energy_above_that_mixture_meV_per_atom": 193}, "measured": ["Measured at 100 K: a = 7.036 Å, b = 7.637 Å, c = 13.561 Å, α = 93.51°, β = 93.89° and γ = 95.52° (Inorganic Chemistry, 2009; COD 4301583). The relaxed volume is 3.2% smaller. In the measured cell, the relaxed fractional coordinates put every atom but H within 0.21 Å of its measured place, and every H within 0.58 Å. A measured place of H is often rough, above all where it was found with X-rays, which hardly see H and put it too near the atom that it is bonded to."], "notes_on_the_results": {"notes": ["The strongest bonds, judged by their lengths, form separate WH₁₂C₁₀O₂S₄ groups, and the shortest contact between those is H–H at 2.34 Å. Between atoms other than H it is C–O at 3.21 Å.", "Started from a learned potential's guess instead, DFT ends with 22 of the 58 atoms over 0.15 Å from the places that are given, by up to 1.36 Å for H, in a cell that is strained by up to 3%. That is 9 meV lower for all 58 atoms together.", "No moments survive from a start with parallel spins.", "The band gap is direct, at Γ. The conduction bands are as low at the zone-boundary point k = (0, 0.5, −0.5), to within 0.01 eV. Here k is in the reciprocal axes of the conventional cell.", "In our tests on crystals of molecules, so narrow a gap in r²SCAN+rVV10 was typically 25 to 40% narrower than HSE06's."]}, "run_times": {"relaxation_and_ground_state": ["The learned potential PET-MAD, first guess at the structure, which DFT may not use (58 atoms): 56 s on 4 vCPUs (AMD EPYC).", "r²SCAN+rVV10 single point, 3 runs (58 atoms): from 6 s (8 k-points) to 30 s (18 k-points, spin-polarised) on 16 vCPUs, summing to 49 s.", "r²SCAN+rVV10 relaxation, 6 runs (58 atoms): from 16 s (12 k-points, 10 steps) to 57 s (18 k-points, 12 steps) on 16 vCPUs, summing to 3.3 min.", "r²SCAN+rVV10 single point with band energies, 2 runs (58 atoms, 18 k-points): 9 s (bands at 30 k-points) and 18 s (bands at 94 k-points) on 16 vCPUs (AMD EPYC).", "r²SCAN+rVV10+SOC single point with band energies (58 atoms, 8 k-points, bands at 13 k-points): 27 s on 16 vCPUs (AMD EPYC).", "Together these used 85 vCPU-minutes."]}}